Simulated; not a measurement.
{"formula": "Ba2BiInSe5", "space_group": "Cmc2_1", "property": "the gap's shift by zero-point motion and by warming, and its slope", "method": {"name": "the gap with temperature, starting from the crystal as relaxed in r²SCAN+rVV10", "program": "VASP 6.6.1; our DFT code; the learned potential PET-OMAD; the learned potential PET-MAD", "settings": {"functional": "r2SCAN"}, "run_in": "r²SCAN", "by_quantity": ["band gap: r²SCAN+rVV10's gap plus its shift to 300 K, by r²SCAN's harmonic phonons, and in part a learned potential's expansion of a structure that it relaxed and DFT didn't", "slope of the gap with temperature, zero-point shift of the gap: r²SCAN's harmonic phonons, and in part a learned potential's expansion of a structure that it relaxed and DFT didn't"], "in_general": "Second-order perturbation theory (Allen, Heine and Cardona, non-adiabatic) shifts the ground state's band edges by PBEsol's or r²SCAN's harmonic phonons, corrected for long polar waves. Thermal expansion comes from a learned potential, which relaxes the crystal itself, and its effect from the ground state's method. Anharmonicity, spin–orbit coupling and excitons are omitted. PBE's zero-point shifts mostly lie within 25% of measured ones (Miglio and others, 2020), and slopes are usually too gentle. A run that names no functional takes r²SCAN where the tool allows that for the crystal, and otherwise PBEsol. In our tests on 15 crystals, r²SCAN's zero-point shifts were 40% over measured ones at the median. PBEsol's shifts are ABINIT's or Quantum ESPRESSO 7.5's, with our own pseudopotentials. r²SCAN's are VASP's, from displaced supercells. Our scripts join the sums and work out α, the expansion, supercells' force constants and, outside ABINIT, the longest waves."}, "structure": {"cell": {"a": 4.325, "b": 19.093, "c": 13.23}, "sites": [["Ba", "4a", 0, 0.1134, 0], ["Ba", "4a", 0, 0.129, 0.3735], ["Bi", "4a", 0, 0.2163, 0.6632], ["In", "4a", 0, 0.442, 0.2438], ["Se", "4a", 0, 0.045, 0.6322], ["Se", "4a", 0, 0.2847, 0.0177], ["Se", "4a", 0, 0.3125, 0.32], ["Se", "4a", 0, 0.3585, 0.6843], ["Se", "4a", 0, 0.4957, 0.914]], "relaxed_in": "r²SCAN+rVV10", "starting_structure": "a measured one from the Crystallography Open Database"}, "values": {"zero-point_shift_of_the_gap_with_r²SCAN's_phonons_in_meV": -101, "shift_of_the_gap_at_300_K_from_the_static_crystal's_with_r²SCAN's_phonons_in_meV": -215, "change_of_the_gap_with_temperature_near_300_K_with_r²SCAN's_phonons_in_meV/K": -0.508, "change_of_the_gap_with_temperature_near_300_K_at_a_fixed_lattice_with_r²SCAN's_phonons_in_meV/K": -0.542, "zero-point_shift_of_the_gap_at_a_fixed_lattice_with_r²SCAN's_phonons_in_meV": -100, "shift_of_the_gap_at_300_K_at_a_fixed_lattice_with_r²SCAN's_phonons_in_meV": -224, "band_gap_at_300_K_with_r²SCAN's_phonons_in_eV": 1.2, "Fröhlich_coupling_α_of_the_more_strongly_coupled_carrier_with_r²SCAN's_phonons": 2.1}, "notes_on_the_results": {"notes": ["The gap with temperature, by the non-adiabatic theory of Allen, Heine and Cardona in VASP, with r²SCAN's electrons and harmonic phonons in the ground state's own cell. Between the ground state's band edges this calculation has a gap of 1.43 eV.", "At a fixed lattice, zero-point motion moves the valence edge (at a point near k = (0.26, 1, 0)) by +56 meV and the conduction edge (at Γ) by −43, and so the gap by −100. At 300 K these are +123, −101 and −224 meV.", "For comparison, the long-range field of polar phonons alone would bind a hole by 39 meV (α = 2.1, with ⟨√m⟩² = 0.74 electron masses), and an electron by 22 meV (α = 1.2, with ⟨√m⟩² = 0.25 electron masses). That is Fröhlich's αħω, with ε∞ = 7.3, ε₀ = 22.5 and a mean polar phonon of 18 meV. The Born charges and ε∞ are by perturbation theory in our DFT code, with r²SCAN.", "The phonons' mean energy is 14 meV. The atoms' root mean square displacements along one axis at 0 and 300 K are, in pm: Se 4.6 and 11.3; In 4.2 and 11.3; Ba 4.2 and 11.4; Bi 3.6 and 10.9.", "The thermal expansion is by the quasi-harmonic approximation to first order, in the learned potential PET-OMAD, on a structure that the potential relaxed and DFT didn't. Put on the ground state's own cell, it changes the volume by +0.42% at 0 K and +1.88% at 300 K, by which temperature it has changed a by +0.34%, b by +0.82% and c by +0.71%. In r²SCAN+rVV10 that moves the gap by −2 and +9 meV, with a slope of +0.034 meV/K near 300 K. A second learned potential, PET-MAD, gives its own expansion, likewise of a structure that it relaxed, by which the gap in r²SCAN+rVV10 moves by −5 and −17 meV, with a slope of −0.052 meV/K. Such potentials' expansions are typically 10 to 20% off measurement, and they often err on which axis expands more.", "In all, the gap lies −101 meV from the static crystal's at 0 K, and −215 meV at 300 K. Near 300 K it changes by −0.508 meV/K: −0.542 by vibrations and +0.034 by expansion. With r²SCAN+rVV10's static gap of 1.41 eV, that leaves 1.20 eV at 300 K.", "The phonons were calculated in one supercell, of 108 atoms and with one wave vector for its electrons, and interpolated to a mesh of 18×18×6, with a correction for longer polar waves. Halving that mesh moves the shifts at 0 and 300 K by 29 and 31 meV, and the slope by 0.01 meV/K. The sum's broadening, of 20 meV, makes the polar phonons' part of the slope a tenth or two too steep. The interpolation has the atoms' dipoles but not their quadrupoles, which overstates the piezoelectric coupling to sound, and can steepen the gap's fall by a few hundredths of a meV/K. The valence edge's shift was taken 0.07 Å⁻¹ from it, at the nearest point that the sums' meshes hold, which makes it less sure. Spin–orbit coupling is left out, which with Bi can change an edge and its shift."], "on_the_method": {"caveats": ["A second learned potential, PET-MAD, gives its own expansion, likewise of a structure that it relaxed, by which the gap in r²SCAN+rVV10 moves by −5 and −17 meV, with a slope of −0.052 meV/K. Such potentials' expansions are typically 10 to 20% off measurement, and they often err on which axis expands more."]}}, "run_times": {"this_calculation": ["Our DFT code, r²SCAN single point (18 atoms, 40 k-points): 34 s on 4 vCPUs (Intel Xeon).", "Our DFT code, r²SCAN DFPT permittivity and Born charges with their ground state (18 atoms, 40 k-points, further k-points of its own for the field's response): 96 s on 16 vCPUs (AMD EPYC).", "The learned potential PET-OMAD, relaxation, and quasi-harmonic phonons in supercells (18-atom unit cell): 3.3 min on 4 vCPUs (AMD EPYC).", "Our DFT code, r²SCAN+rVV10 single point, 7 runs (18 atoms, 80 k-points): 13 to 26 s each on 16 vCPUs, summing to 2.2 min.", "Our DFT code, r²SCAN+rVV10 single point with band energies, 7 runs (18 atoms, 20 k-points, bands at 22 k-points): 9 to 44 s each on 16 vCPUs, summing to 2.3 min.", "The learned potential PET-MAD, relaxation, and quasi-harmonic phonons in supercells (18-atom unit cell): 3.5 min on 4 vCPUs (AMD EPYC)."]}}